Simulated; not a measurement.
{"formula": "La2H2ICl3", "space_group": "P3m1", "property": "refractive index and optical absorption", "method": {"name": "r²SCAN with spin–orbit coupling, by independent particles, with the shift that would give HSE06's gap without the coupling, and without excitons, local fields or phonons", "program": "dft", "known_error": "In our tests it missed 15 measured gaps of compounds of Tl, Pb or Bi by 0.4 eV on average, mostly too low, and eight refractive indices were 4% too high."}, "notes": ["Each transition is smeared by 0.1 eV, which limits how well an onset is placed.", "Local fields would lower the index and the absorption most for light polarised perpendicular to its layers. In our tests on four layered semiconductors, that index less the one within the layers was 0.2 to 0.6 too high, so a large birefringence may be half the real one, and a small one many times too small or of the wrong sign. r²SCAN misplaces the f levels of La, so the transitions from or to them are unreliable.", "The onsets rest on HSE06's gap, which is too narrow in such halides, and leave out excitons, which lower a real edge and so take back part of that error. In our tests on five, that gap lay from 1.5 eV under the measured edge of absorption to 0.3 above it.", "The remaining notes are on the crystal's structure and ground state.", "The gap of a halide in r²SCAN+rVV10 is typically 25 to 35% too narrow, by our tests.", "With spin–orbit coupling a gap in r²SCAN+rVV10 is usually too narrow, so it needn't be nearer the real one than the gap without."], "caution": "The crystal's structure or ground state is in some doubt; see the notes after the results.", "structure": {"cell": {"a": 4.083, "c": 13.5}, "sites": [["La", "1a", 0, 0, 0], ["La", "1a", 0, 0, 0.4691], ["H", "1b", "1/3", "2/3", 0.4691], ["H", "1c", "2/3", "1/3", 0.9959], ["I", "1b", "1/3", "2/3", 0.8339], ["Cl", "1b", "1/3", "2/3", 0.1283], ["Cl", "1c", "2/3", "1/3", 0.3389], ["Cl", "1c", "2/3", "1/3", 0.5993]], "relaxed_in": "r²SCAN+rVV10", "starting_structure": "a calculated one from the Open Quantum Materials Database"}, "values": {"refractive_index_at_long_wavelengths": 2.01, "electronic_permittivity": 4.04, "refractive_index_at_589_nm": 2.07, "refractive_index_at_589_nm_by_polarisation": {"across c": 2.1, "along c": 1.99}, "birefringence_at_long_wavelengths": 0.096, "birefringence_at_589_nm": 0.108, "abbe_number": 25, "onset_of_direct_absorption_at_1_per_μm_eV": 4.24, "onset_above_band_gap_eV": 0.03, "onset_of_direct_absorption_at_10_per_μm_eV": 4.74, "direct_absorption_at_589_nm_per_μm": 0, "efficiency_of_an_ideal_solar_cell_0.5_μm_thick_by_direct_absorption_percent": 0.0}, "ground_state": {"method": "r²SCAN+rVV10", "program": "dft", "energy_above_hull_meV_per_atom": 4, "magnetic_order": "none"}, "notes_on_the_results": {"notes": ["Every transition is moved up by 0.79 eV, which without the coupling would make the least direct gap 4.53 eV, as in HSE06. The coupling narrows r²SCAN's least direct gap by 0.29 eV, to 3.46 eV, which the shift makes 4.24 eV. It narrows r²SCAN's band gap by 0.31 eV, and the same change turns the 4.53 eV in HSE06 into 4.22 eV.", "Some polarisation reaches 1 per μm at 4.24 eV, and at 4.44 eV all of them do, a spread of 0.20 eV. By axis, it is first reached at 4.24 eV across c and 4.44 eV along c.", "Up to 11 eV, the mean ε₂, smoothed by 0.1 eV, has peaks of 4.4 at 5.7 eV, 6.8 at 7.2 eV and 5.8 at 8.3 eV.", "Without the coupling, by the same functional and shift, absorption would reach 1 per μm at 4.53 eV, which is at its band gap of 4.53 eV; the spread between polarisations would be 0.19 eV; the index at 589 nm would be 2.07; the Abbe number would be 25.0; a film's efficiency would be 0.0%.", "The remaining notes are on the crystal's structure and ground state.", "The crystal's relaxation moved far from the starting structure."]}, "run_times": {"this_property": ["r²SCAN single point, 2 runs (8 atoms): 8 s (225 k-points) and 9 s (72 k-points) on 4 vCPUs (Intel Xeon).", "r²SCAN single point with band energies, 3 runs (8 atoms, 72 k-points): from 8 s (bands at 29 k-points) to 22 s (bands at 61 k-points) on 4 vCPUs, summing to 50 s.", "HSE06 single point with band energies (8 atoms, 36 k-points, bands at 4 k-points): 10 s on 16 vCPUs (Intel Xeon).", "r²SCAN+SOC single point with band energies (8 atoms, 72 k-points, with a search for the band edges over many further k-points): 7 s on 16 vCPUs (AMD EPYC).", "r²SCAN+SOC single point with independent-particle optics (8 atoms, 144 k-points, 9,216-point k-mesh for the optics, 184 bands): 10 min on 16 vCPUs (Intel Xeon).", "r²SCAN single point with independent-particle optics (8 atoms, 144 k-points, 9,216-point k-mesh for the optics, 92 bands): 1.7 min on 16 vCPUs (Intel Xeon).", "r²SCAN single point with independent-particle optics (8 atoms, 98 k-points, 92 bands, k·p interpolation between the k-points): 67 s on 4 vCPUs (Intel Xeon).", "Together these used 3.3 vCPU-hours."]}}